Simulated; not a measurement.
{"material": "amorphous Si₁₀Se₉₀", "nominal_atomic_percent": {"Se": 90.0, "Si": 10.0}, "how_its_cells_were_made": "A learned potential (a NEP) cooled 6 melts of about 100 atoms (starting temperature 1200 K) at 0.7 K/ps, under 0.3 GPa, and another, PET-MAD, annealed them. VASP, in r²SCAN+rVV10 without spin, then relaxed each glass's atoms and volume at 0 K. The melts were cooled under a load, which was chosen to bring six trial glasses near their measured densities. So fast a quench leaves more disorder than a real glass has, and the composition may really crystallise or unmix.", "cell": "Number 4 of 6. One cell's values scatter about the glass's.", "atoms_in_the_cell": {"Se": 90, "Si": 10}, "structure": {"method": "A learned potential's quench, last relaxed in r²SCAN+rVV10 by our DFT code.", "cubic_cell_side_angstrom": 14.514, "positions_angstrom": {"Se": [[12.55, 6.87, 5.13], [9.38, 12.15, 14.19], [2.24, 10.64, 13.79], [14.25, 5.03, 7.88], [13.12, 11.8, 14.4], [5.45, 9.4, 11.65], [13.78, 9.77, 11.32], [7.57, 3.56, 11.51], [11.48, 9.73, 3.05], [2.92, 4.5, 6.39], [5.31, 12.41, 9.44], [5.04, 6.44, 13.23], [7.29, 7.39, 9.36], [8.23, 0.86, 9.25], [3.73, 3.29, 3.02], [4.97, 6.94, 4.19], [14.31, 0.22, 12.15], [13.01, 12.68, 6.66], [6.25, 6.15, 7.67], [11.93, 0.91, 9.43], [2.59, 14.45, 9.24], [4.62, 3.56, 9.6], [4.69, 9.13, 3.52], [13.57, 2.17, 6.6], [1.27, 8.24, 3.54], [3.46, 1.13, 12.48], [1.32, 1.93, 8.88], [11.45, 2.47, 5.48], [13.48, 6.32, 0.32], [0.79, 9.88, 6.74], [9.07, 7.53, 13.1], [3.47, 12.02, 2.3], [1.21, 3.44, 13.88], [12.63, 2.87, 10.55], [11.88, 12.05, 8.59], [13.57, 6.3, 12.47], [11.93, 0.83, 0.24], [7.72, 14.26, 3.59], [0.3, 1.21, 4.87], [5.62, 12.67, 13.08], [9.41, 6.43, 9.38], [8.69, 5.47, 14.21], [1.83, 8.32, 13.57], [9.64, 5.87, 6.99], [4.97, 4.16, 13.8], [10.04, 0.23, 10.62], [1.98, 11.93, 4.09], [14.45, 2.85, 3.2], [11.8, 0.21, 2.57], [12.61, 4.1, 0.41], [12.24, 7.96, 11.52], [6.3, 6.11, 2.36], [3.6, 7.4, 0.3], [6.56, 3.56, 5.06], [8.39, 3.21, 9.36], [11.6, 9.75, 8.55], [6.79, 9.69, 0.6], [2.33, 11.53, 11.6], [11.01, 3.95, 2.17], [9.73, 14.27, 6.56], [1.13, 14.46, 0.86], [8.82, 11.01, 12.19], [7.07, 2.67, 1.36], [10.44, 8.57, 0.22], [4.7, 11.61, 6.07], [1.05, 11.49, 8.37], [14.46, 6.32, 3.86], [12.49, 11.53, 12.12], [7.82, 6.94, 6.07], [4.36, 14.21, 2.0], [2.7, 8.49, 6.74], [2.17, 13.31, 7.24], [8.8, 1.61, 2.55], [6.56, 13.46, 1.74], [2.83, 4.59, 10.76], [4.27, 1.28, 6.58], [0.33, 9.64, 1.9], [4.46, 10.53, 8.13], [12.22, 4.54, 8.93], [8.25, 10.97, 8.19], [0.29, 7.06, 9.16], [6.26, 10.39, 4.76], [14.37, 11.66, 3.1], [2.54, 7.36, 8.88], [11.1, 7.41, 3.37], [11.18, 13.05, 5.16], [9.56, 3.85, 12.82], [9.74, 9.55, 7.09], [9.31, 10.67, 3.12], [7.93, 12.74, 6.67]], "Si": [[5.95, 3.93, 2.91], [12.22, 2.36, 3.33], [8.98, 10.23, 0.89], [3.22, 2.81, 7.92], [1.4, 1.18, 13.48], [4.32, 3.13, 5.21], [13.71, 14.01, 14.23], [3.14, 3.39, 12.67], [4.59, 11.52, 11.4], [6.74, 10.67, 13.05]]}}, "density": {"method": "The volume that VASP's r²SCAN+rVV10 gave after the learned potential's quench.", "known_error": "It was about 4% under the measured density in 32 chalcogenide glasses and films.", "g_per_cm3": 4.01}, "thermal_conductivity": {"method": "Calculated by the harmonic theory of Allen and Feldman, in r²SCAN+rVV10 without spin, by our plane-wave PAW DFT code. That relaxed the cell's atoms again at its volume, to 0.003 eV/Å, and found its force constants by perturbation theory, at 300 eV and Γ. They were interpolated to 4×4×4 wavevectors, with the long-ranged forces of the Born charges. A mode's diffusivity sums its couplings to the others by the heat flux, and we gave that sum's delta function a Gaussian's standard deviation of 0.38 meV, which is four spacings of the lower half of the modes. The modes have Bose–Einstein statistics, and the structure is frozen at every temperature. Anharmonicity, the long free paths of sound waves, any electrons' heat and a film's interfaces are left out.", "known_error": "It usually reads low, and it failed its check on changes. For about 35 chalcogenide glasses and films at room temperature, it gave a median of about 0.75 of the measured value, and 0.6 to 1.15 for eight in ten. Most bulk selenides read about 0.7, as did Ge₂Sb₂Te₅, the best-measured film, while one laboratory's films and two Te-rich glasses mostly read high. It followed the changes among bulk Ge–Ga–Se glasses, but among like tellurides it did worse than assuming none. Other temperatures are unchecked, and many such glasses soften or crystallise below 600 K.", "at_300_k_w_per_m_k": 0.124, "along_x_y_and_z_at_300_k_w_per_m_k": [0.12, 0.14, 0.111], "by_temperature_w_per_m_k": {"100 K": 0.114, "150 K": 0.119, "200 K": 0.122, "250 K": 0.123, "300 K": 0.124, "400 K": 0.124, "500 K": 0.125, "600 K": 0.125}}, "dielectric_response": {"method": "Perturbation theory in r²SCAN+rVV10 by our DFT code, on one shifted k-point, with the ions' part from the harmonic modes at Γ. One soft mode can dominate that part in a cell.", "known_error": "These weren't checked against measurements, and defect levels in a quenched cell's gap can inflate them. In 99 chalcogenide cells the electronic constant was a median 6% above that of a method in VASP, and the static one 9%.", "electronic_dielectric_constant": 6.37, "static_dielectric_constant": 7.86, "mean_born_charges_e": {"Se": -0.26, "Si": 2.32}}, "run_times": ["r²SCAN+rVV10 relaxation, perturbation theory with a field and Allen–Feldman sums in our DFT code (100 atoms): 1,173 s on 16 vCPUs (AMD EPYC)."]}